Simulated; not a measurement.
{"formula": "Rb3ZnBr5", "space_group": "Pnma", "property": "band gap", "method": {"name": "HSE06, without phonons or spin–orbit coupling, but for the values that name the coupling", "program": "dft"}, "notes": ["The change that spin–orbit coupling makes to the gap is from HSE06 made self-consistent with it."], "structure": {"cell": {"a": 8.946, "b": 10.442, "c": 13.182}, "sites": [["Rb", "4c", 0.0844, 0.25, 0.0473], ["Rb", "8d", 0.0825, 0.0168, 0.3281], ["Zn", "4c", 0.1898, 0.25, 0.607], ["Br", "4c", 0.1339, 0.25, 0.7849], ["Br", "4c", 0.3299, 0.25, 0.2658], ["Br", "4c", 0.4614, 0.25, 0.9904], ["Br", "8d", 0.1874, 0.5547, 0.0632]], "relaxed_in": "r²SCAN+rVV10", "starting_structure": "a calculated one from the Materials Project"}, "values": {"band_gap_eV": 4.97, "gap_type": "direct", "valence_top_at": "Γ", "conduction_bottom_at": "Γ", "least_direct_gap_eV": 4.97, "band_gap_with_spin_orbit_eV": 4.85, "least_direct_gap_with_spin_orbit_eV": 4.85}, "ground_state": {"method": "r²SCAN+rVV10", "program": "dft", "energy_above_hull_meV_per_atom": 0, "band_gap_eV": 4.3, "magnetic_order": "none"}, "notes_on_the_results": {"on_the_method": {"known_error": "In our tests on ten ionic halides to which it gave 4 to 6 eV, HSE06 was 1.1 to 2.6 eV narrower than the measured band gap."}}, "run_times": {"this_property": ["HSE06 single point with band energies (36 atoms, 4 k-points, bands at 6 k-points): 40 s on 32 vCPUs (AMD EPYC).", "r²SCAN+SOC single point with band energies (36 atoms, 8 k-points, with a search for the band edges over many further k-points): 47 s on 16 vCPUs (AMD EPYC).", "HSE06+SOC single point (36 atoms, 4 k-points): 72 s on 32 vCPUs (AMD EPYC).", "r²SCAN single point (36 atoms, 8 k-points): 25 s on 4 vCPUs (AMD EPYC).", "r²SCAN single point (36 atoms, 36 k-points): 18 s on 16 vCPUs (AMD EPYC).", "r²SCAN single point with band energies, 2 runs (36 atoms, 8 k-points): 13 s (bands at 4 k-points) and 41 s (bands at 46 k-points) on 16 vCPUs (AMD EPYC).", "Together these used 93 vCPU-minutes."]}}